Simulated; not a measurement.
{"series": "Responses to fields and strains: Hf0.5Zr0.5O2 with n Sc on cation sites and n F on anion sites, in a cell of 32 formula units, stress-free", "what_changes": "the number n", "about": "These values are gathered from the members' own records, and the series may have further members that aren't given here. A pair of members is compared in the methods that have both. The methods disagree on it if two put it in opposite orders, each by more than any stated margin, and it's otherwise too close to tell if one is within that margin. Signs are counted likewise. A percentage is null where the mean size is within the margin. Agreement between methods doesn't show that they're right.", "quantities": [{"quantity": "the polar phase's mean static permittivity", "methods_and_checks": ["DFT, for one domain at 0 K, from structures that the learned potential PET-MAD proposed. Each functional has its own relaxations. Against measurements, the static permittivity of stress-free cells in r²SCAN+rVV10 had errors of −31 to +145% (8 values) in HfO2 and its alloys and −11 to +27% (6 values) in ZrO2 and its alloys."], "members": [{"member": "n = 0 (Hf16Zr16O64)", "r²SCAN+rVV10": 22.9, "r²SCAN": 23.6, "PBEsol": 24.2, "LDA": 22.7, "HSE06": 22.7}, {"member": "n = 1 (Zr16Hf15ScO63F)", "r²SCAN+rVV10": 22.6, "r²SCAN": 23.4, "PBEsol": 24.0, "LDA": 22.5, "HSE06": 22.4}, {"member": "n = 2 (Hf15Zr15Sc2O62F2)", "r²SCAN+rVV10": 22.2, "r²SCAN": 23.0, "PBEsol": 23.6, "LDA": 22.1, "HSE06": 22.1}], "agreement": {"margin": 0.2, "all methods": {"on_each_member's_sign": {"agree": 3, "disagree": 0}, "on_each_pair's_order": {"agree": 2, "disagree": 0, "too_close_to_tell": 1}}, "r²SCAN against r²SCAN+rVV10": {"on_each_member's_sign": {"agree": 3, "disagree": 0}, "on_each_pair's_order": {"agree": 2, "disagree": 0, "too_close_to_tell": 1}, "mean_difference": 0.767, "mean_absolute_difference_as_percent_of_the_mean_size": 3.4, "mean_absolute_difference_in_changes_between_members_as_percent_of_their_mean_size": 14.3}, "PBEsol against r²SCAN+rVV10": {"on_each_member's_sign": {"agree": 3, "disagree": 0}, "on_each_pair's_order": {"agree": 2, "disagree": 0, "too_close_to_tell": 1}, "mean_difference": 1.37, "mean_absolute_difference_as_percent_of_the_mean_size": 6.1, "mean_absolute_difference_in_changes_between_members_as_percent_of_their_mean_size": 14.3}, "LDA against r²SCAN+rVV10": {"on_each_member's_sign": {"agree": 3, "disagree": 0}, "on_each_pair's_order": {"agree": 2, "disagree": 0, "too_close_to_tell": 1}, "mean_difference": -0.133, "mean_absolute_difference_as_percent_of_the_mean_size": 0.6, "mean_absolute_difference_in_changes_between_members_as_percent_of_their_mean_size": 14.3}, "HSE06 against r²SCAN+rVV10": {"on_each_member's_sign": {"agree": 3, "disagree": 0}, "on_each_pair's_order": {"agree": 3, "disagree": 0}, "mean_difference": -0.167, "mean_absolute_difference_as_percent_of_the_mean_size": 0.7, "mean_absolute_difference_in_changes_between_members_as_percent_of_their_mean_size": 14.3}}}, {"quantity": "the polar phase's e33, in C/m²", "methods_and_checks": ["DFT, for one domain at 0 K, from structures that the learned potential PET-MAD proposed. Each functional has its own relaxations. Signs are for an axis along the polarisation, as counted from the fluorite structure. This quantity wasn't checked against measurements in HfO2 or ZrO2."], "members": [{"member": "n = 0 (Hf16Zr16O64)", "r²SCAN+rVV10": -1.52, "r²SCAN": -1.37, "PBEsol": -1.44, "LDA": -1.61, "HSE06": -1.35}, {"member": "n = 1 (Zr16Hf15ScO63F)", "r²SCAN+rVV10": -1.46, "r²SCAN": -1.31, "PBEsol": -1.38, "LDA": -1.55, "HSE06": -1.29}, {"member": "n = 2 (Hf15Zr15Sc2O62F2)", "r²SCAN+rVV10": -1.39, "r²SCAN": -1.26, "PBEsol": -1.32, "LDA": -1.49, "HSE06": -1.24}], "agreement": {"margin": 0.015, "all methods": {"on_each_member's_sign": {"agree": 3, "disagree": 0}, "on_each_pair's_order": {"agree": 3, "disagree": 0}}, "r²SCAN against r²SCAN+rVV10": {"on_each_member's_sign": {"agree": 3, "disagree": 0}, "on_each_pair's_order": {"agree": 3, "disagree": 0}, "mean_difference": 0.143, "mean_absolute_difference_as_percent_of_the_mean_size": 9.8, "mean_absolute_difference_in_changes_between_members_as_percent_of_their_mean_size": 15.4}, "PBEsol against r²SCAN+rVV10": {"on_each_member's_sign": {"agree": 3, "disagree": 0}, "on_each_pair's_order": {"agree": 3, "disagree": 0}, "mean_difference": 0.0767, "mean_absolute_difference_as_percent_of_the_mean_size": 5.3, "mean_absolute_difference_in_changes_between_members_as_percent_of_their_mean_size": 7.7}, "LDA against r²SCAN+rVV10": {"on_each_member's_sign": {"agree": 3, "disagree": 0}, "on_each_pair's_order": {"agree": 3, "disagree": 0}, "mean_difference": -0.0933, "mean_absolute_difference_as_percent_of_the_mean_size": 6.4, "mean_absolute_difference_in_changes_between_members_as_percent_of_their_mean_size": 7.7}, "HSE06 against r²SCAN+rVV10": {"on_each_member's_sign": {"agree": 3, "disagree": 0}, "on_each_pair's_order": {"agree": 3, "disagree": 0}, "mean_difference": 0.163, "mean_absolute_difference_as_percent_of_the_mean_size": 11.2, "mean_absolute_difference_in_changes_between_members_as_percent_of_their_mean_size": 15.4}}}, {"quantity": "the polar phase's d33 with its plane clamped, in pm/V", "methods_and_checks": ["DFT, for one domain at 0 K, from structures that the learned potential PET-MAD proposed. Each functional has its own relaxations. Signs are for an axis along the polarisation, as counted from the fluorite structure. This quantity wasn't checked against measurements in HfO2 or ZrO2."], "members": [{"member": "n = 0 (Hf16Zr16O64)", "r²SCAN+rVV10": -3.88, "r²SCAN": -3.48, "PBEsol": -3.82, "LDA": -4.16, "HSE06": -3.32}, {"member": "n = 1 (Zr16Hf15ScO63F)", "r²SCAN+rVV10": -3.75, "r²SCAN": -3.35, "PBEsol": -3.69, "LDA": -4.02, "HSE06": -3.21}, {"member": "n = 2 (Hf15Zr15Sc2O62F2)", "r²SCAN+rVV10": -3.6, "r²SCAN": -3.22, "PBEsol": -3.55, "LDA": -3.85, "HSE06": -3.11}], "agreement": {"margin": 0.05, "all methods": {"on_each_member's_sign": {"agree": 3, "disagree": 0}, "on_each_pair's_order": {"agree": 3, "disagree": 0}}, "r²SCAN against r²SCAN+rVV10": {"on_each_member's_sign": {"agree": 3, "disagree": 0}, "on_each_pair's_order": {"agree": 3, "disagree": 0}, "mean_difference": 0.393, "mean_absolute_difference_as_percent_of_the_mean_size": 10.5, "mean_absolute_difference_in_changes_between_members_as_percent_of_their_mean_size": 7.1}, "PBEsol against r²SCAN+rVV10": {"on_each_member's_sign": {"agree": 3, "disagree": 0}, "on_each_pair's_order": {"agree": 3, "disagree": 0}, "mean_difference": 0.0567, "mean_absolute_difference_as_percent_of_the_mean_size": 1.5, "mean_absolute_difference_in_changes_between_members_as_percent_of_their_mean_size": 3.6}, "LDA against r²SCAN+rVV10": {"on_each_member's_sign": {"agree": 3, "disagree": 0}, "on_each_pair's_order": {"agree": 3, "disagree": 0}, "mean_difference": -0.267, "mean_absolute_difference_as_percent_of_the_mean_size": 7.1, "mean_absolute_difference_in_changes_between_members_as_percent_of_their_mean_size": 10.7}, "HSE06 against r²SCAN+rVV10": {"on_each_member's_sign": {"agree": 3, "disagree": 0}, "on_each_pair's_order": {"agree": 3, "disagree": 0}, "mean_difference": 0.53, "mean_absolute_difference_as_percent_of_the_mean_size": 14.2, "mean_absolute_difference_in_changes_between_members_as_percent_of_their_mean_size": 25.0}}}, {"quantity": "the tetragonal phase's mean static permittivity", "methods_and_checks": ["DFT, for one domain at 0 K, from structures that the learned potential PET-MAD proposed. Each functional has its own relaxations. Against measurements, the static permittivity of stress-free cells in r²SCAN+rVV10 had errors of −31 to +145% (8 values) in HfO2 and its alloys and −11 to +27% (6 values) in ZrO2 and its alloys."], "members": [{"member": "n = 0 (Hf16Zr16O64)", "r²SCAN+rVV10": 60.2, "r²SCAN": 77.3, "PBEsol": 63.4, "LDA": 46.2, "HSE06": 62.9}, {"member": "n = 1 (Zr16Hf15ScO63F)", "r²SCAN+rVV10": 66.1, "r²SCAN": 91.0, "PBEsol": 68.8, "LDA": 47.6, "HSE06": 69.4}, {"member": "n = 2 (Hf15Zr15Sc2O62F2)", "note": "Its own record lists a doubt. In r²SCAN+rVV10 the tetragonal cell would deform if it were wholly free, so its permittivity is only that of a held cell. The other methods weren't tested for that.", "PBEsol": 61.0, "LDA": 47.3, "HSE06": 61.5}]}, {"quantity": "the monoclinic phase's mean static permittivity", "methods_and_checks": ["DFT, for one domain at 0 K, from structures that the learned potential PET-MAD proposed. Each functional has its own relaxations. Against measurements, the static permittivity of stress-free cells in r²SCAN+rVV10 had errors of −31 to +145% (8 values) in HfO2 and its alloys and −11 to +27% (6 values) in ZrO2 and its alloys."], "members": [{"member": "n = 0 (Hf16Zr16O64)", "r²SCAN+rVV10": 18.5, "r²SCAN": 18.8, "PBEsol": 19.4, "LDA": 18.5, "HSE06": 18.1}, {"member": "n = 1 (Zr16Hf15ScO63F)", "r²SCAN+rVV10": 18.3, "r²SCAN": 18.7, "PBEsol": 19.2, "LDA": 18.3, "HSE06": 17.9}, {"member": "n = 2 (Hf15Zr15Sc2O62F2)", "r²SCAN+rVV10": 18.0, "r²SCAN": 18.4, "PBEsol": 19.0, "LDA": 18.0, "HSE06": 17.7}], "agreement": {"margin": 0.2, "all methods": {"on_each_member's_sign": {"agree": 3, "disagree": 0}, "on_each_pair's_order": {"agree": 1, "disagree": 0, "too_close_to_tell": 2}}, "r²SCAN against r²SCAN+rVV10": {"on_each_member's_sign": {"agree": 3, "disagree": 0}, "on_each_pair's_order": {"agree": 2, "disagree": 0, "too_close_to_tell": 1}, "mean_difference": 0.367, "mean_absolute_difference_as_percent_of_the_mean_size": 2.0, "mean_absolute_difference_in_changes_between_members_as_percent_of_their_mean_size": 20.0}, "PBEsol against r²SCAN+rVV10": {"on_each_member's_sign": {"agree": 3, "disagree": 0}, "on_each_pair's_order": {"agree": 1, "disagree": 0, "too_close_to_tell": 2}, "mean_difference": 0.933, "mean_absolute_difference_as_percent_of_the_mean_size": 5.1, "mean_absolute_difference_in_changes_between_members_as_percent_of_their_mean_size": 20.0}, "LDA against r²SCAN+rVV10": {"on_each_member's_sign": {"agree": 3, "disagree": 0}, "on_each_pair's_order": {"agree": 2, "disagree": 0, "too_close_to_tell": 1}, "mean_difference": 0.0, "mean_absolute_difference_as_percent_of_the_mean_size": 0.0, "mean_absolute_difference_in_changes_between_members_as_percent_of_their_mean_size": 0.0}, "HSE06 against r²SCAN+rVV10": {"on_each_member's_sign": {"agree": 3, "disagree": 0}, "on_each_pair's_order": {"agree": 1, "disagree": 0, "too_close_to_tell": 2}, "mean_difference": -0.367, "mean_absolute_difference_as_percent_of_the_mean_size": 2.0, "mean_absolute_difference_in_changes_between_members_as_percent_of_their_mean_size": 20.0}}}]}